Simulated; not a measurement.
{"material": "amorphous SiO₂/largely crystalline HfO₂ with an oxide layer of 50% Ac and 50% Ge", "family": "dipole layers between amorphous silica and largely crystalline hafnia", "design": {"dopant": "Ge", "codopant": "Ac", "share": 50}, "added_cations_1e14_per_cm2": {"Ac": 3.63, "Ge": 3.63}, "method": "Learned potentials made this structure. NEP89 quenched the two films, and PET-MAD relaxed them, and then, with every mass set to 25 u, melted the middle of the stack at 5000 K, held it at 3200 K for 4.5 ps, cooled it to 1400 K in 9 ps and then to 100 K, and relaxed it. r²SCAN at 500 eV (PAW, Γ point, dipole correction) then relaxed it for up to 12 steps, towards 0.12 eV/Å. Atoms tagged 0 stayed where the potentials put them, and those tagged 2 moved as one body. The undoped stacks' and crystalline oxides' values were calculated beforehand in the DFT code, with the same PAW files. A threshold shift is the vacuum step of a blank, which is the same stack with a layer of HfO₂, less this stack's.", "check_against_measurements": "This method missed its check: for six elements, differences between mean shifts were 0.32 V off, where 0.25 was allowed and predicting no change gives 0.44. That supports a large change's direction, and not its size. The other quantities are unchecked. No measured shift was compared for Ac. No measured shift was compared for Ge.", "limits": "There is no silicon channel, gate metal or fixed charge, and the layer was put at the interface by hand. The potentials have no explicit long-range electrostatics. PET-MAD's energies favour large dipoles more than r²SCAN's do, so it probably exaggerates differences between layers. The slab's free faces can set its gap. The melt's height is fixed by an assumed volume for each oxide, which the added thickness mostly repeats.", "note": "This is one small glass. Its step scatters from glass to glass by 0.6 to 1.2 V, depending on the layer, so only the mean of many is a prediction. A state's shares are as the DFT code divides it among the atoms, and another division would give other shares.", "zero_of_the_shifts": "The blank only adds HfO₂ to HfO₂, which should shift nothing, yet its vacuum step lies 0.26 ± 0.05 V from that of the stack with no layer, for an unknown cause. So the zero of these shifts is unsure by about that much, and those from the blank were mostly more negative than the measured ones.", "threshold_shift_of_all_cells_V": {"mean": -0.442, "standard_error": 0.082, "cells": 124, "mean_from_the_stack_with_no_layer": -0.177}, "r2SCAN": {"vacuum_step_hafnia_less_silica_eV": -0.678, "slab_gap_eV": 4.177, "highest_filled_state_shares": {"O": 0.95, "Si": 0.0, "Hf": 0.05, "Ac": 0.0, "Ge": 0.0}, "lowest_empty_state_shares": {"O": 0.52, "Si": 0.01, "Hf": 0.31, "Ac": 0.04, "Ge": 0.13}, "threshold_shift_V": 0.13, "largest_force_left_eV_per_angstrom": 0.444, "dopants": {"Ac": {"effective_coordination_number": 5.41, "oxygen_bond_angstrom": 2.517, "share_of_its_oxygens_on_Si": 0.16, "share_of_its_oxygens_on_Hf": 0.89}, "Ge": {"effective_coordination_number": 4.35, "oxygen_bond_angstrom": 1.797, "share_of_its_oxygens_on_Si": 0.18, "share_of_its_oxygens_on_Hf": 0.82}}, "Si_O_Si_bridges": 44, "oxygens_on_one_Si": 8, "O_O_bonds": 0}, "structure_from_the_learned_potentials": {"cell_angstrom": [10.5, 10.5, 30.0], "elements": "O O Si Si O O O O O Si O O O Si Si Si O O Si O Si O O Si O Si O Si O O O O O O O Si Si O Si O Si Si Si O O O Si Si O Si O O O O Si O O Si O O O O O O Si O O O O O Si O Hf O O O O Hf Hf Hf O O O O O Hf O Hf O Hf O O O O Hf Hf O O Hf O O O Hf Hf Hf O O O O Hf O O Hf O O Hf Hf O O O O O O O O Hf O Hf O O O O Hf O O O Hf Hf O Hf O O Hf O Ac Ac O O O O O O O O Ge Ge O O Ge Ac O O O Ac Ge O", "tags": "0101110001010011111010110011101101100000001000010100000110111011010100112212122211112121211122221212111212221122211211221221111211121221222112121111111111111111111111", "positions_angstrom": [[4.548, 9.423, 6.515], [9.879, 3.65, 9.505], [1.286, 8.733, 9.124], [0.196, 3.332, 10.862], [7.934, 5.568, 12.844], [2.986, 1.039, 10.57], [8.358, 1.677, 8.686], [8.595, 7.397, 7.979], [8.01, 4.345, 7.791], [4.698, 6.289, 10.488], [7.079, 8.586, 6.026], [0.408, 1.737, 11.128], [4.397, 6.359, 8.902], [4.321, 5.8, 7.406], [8.461, 9.447, 11.796], [5.574, 8.193, 12.374], [9.559, 9.062, 12.985], [10.384, 6.598, 12.634], [9.271, 5.645, 11.939], [0.946, 1.65, 8.668], [9.338, 7.432, 9.464], [2.76, 8.645, 8.437], [5.824, 1.337, 9.926], [3.122, 4.144, 11.724], [8.089, 6.135, 5.8], [7.242, 4.876, 6.446], [8.238, 0.519, 11.863], [4.266, 1.904, 10.023], [8.922, 8.754, 10.36], [6.336, 0.711, 5.544], [4.968, 7.829, 10.914], [1.235, 5.076, 18.598], [6.229, 2.314, 7.583], [7.068, 8.729, 12.248], [3.072, 7.629, 14.836], [0.662, 1.818, 7.057], [0.393, 9.435, 6.45], [3.767, 2.085, 8.517], [6.037, 2.273, 5.985], [2.039, 2.406, 6.481], [8.977, 3.139, 8.254], [6.831, 1.205, 8.584], [1.411, 0.933, 10.107], [0.237, 0.528, 6.151], [6.647, 10.227, 7.962], [4.456, 2.57, 5.844], [3.451, 2.866, 7.1], [0.257, 8.031, 13.311], [1.895, 8.942, 6.008], [1.682, 6.942, 15.591], [9.952, 2.892, 6.972], [6.951, 3.549, 5.474], [3.434, 4.455, 7.382], [9.718, 8.455, 5.856], [8.378, 7.651, 6.392], [4.26, 3.227, 10.946], [1.675, 3.948, 10.982], [3.227, 8.516, 6.863], [7.271, 0.733, 15.284], [1.685, 8.608, 12.75], [4.563, 9.257, 13.042], [3.613, 6.975, 6.535], [5.913, 4.14, 13.574], [3.444, 5.694, 11.312], [6.135, 9.835, 6.465], [8.96, 6.162, 10.43], [0.512, 7.299, 9.301], [0.739, 0.585, 16.324], [0.296, 9.447, 8.063], [5.799, 5.492, 6.84], [6.311, 5.453, 12.712], [1.206, 9.829, 10.303], [1.488, 0.068, 22.996], [5.322, 8.822, 22.517], [1.38, 1.972, 18.644], [0.119, 0.072, 24.469], [1.056, 3.589, 20.93], [9.325, 1.817, 24.097], [1.487, 7.068, 22.995], [9.325, 8.816, 24.099], [8.301, 4.426, 16.565], [8.766, 6.742, 17.99], [2.268, 7.203, 17.081], [4.492, 7.534, 18.438], [5.368, 7.071, 24.475], [6.277, 10.443, 16.936], [8.179, 0.067, 24.525], [4.574, 7.339, 16.454], [2.6, 1.818, 22.713], [2.627, 6.78, 19.118], [9.764, 9.924, 19.13], [6.523, 6.889, 16.262], [0.12, 7.07, 24.47], [8.179, 3.568, 24.524], [4.072, 8.816, 24.1], [6.736, 7.068, 23.002], [8.746, 1.806, 17.473], [0.072, 5.324, 22.512], [2.291, 3.529, 19.475], [7.848, 1.818, 22.713], [9.231, 7.779, 20.331], [1.25, 0.18, 20.873], [9.247, 0.604, 16.042], [1.487, 3.568, 22.996], [0.451, 8.832, 20.439], [8.179, 7.067, 24.526], [5.368, 0.07, 24.474], [7.848, 5.319, 22.712], [2.088, 8.874, 19.2], [5.414, 5.336, 20.336], [7.85, 8.817, 22.713], [5.368, 3.57, 24.476], [4.072, 5.317, 24.102], [3.778, 2.174, 19.95], [8.597, 3.514, 19.356], [4.072, 1.816, 24.102], [5.199, 8.526, 20.295], [1.277, 6.971, 20.741], [0.073, 8.822, 22.513], [5.322, 5.322, 22.518], [3.987, 7.001, 20.747], [0.119, 3.569, 24.468], [2.927, 3.569, 24.524], [8.175, 9.552, 16.906], [0.49, 7.897, 14.938], [8.322, 8.581, 18.708], [6.13, 3.412, 20.763], [6.737, 0.067, 23.002], [6.443, 9.183, 18.738], [6.788, 0.4, 20.917], [4.165, 5.415, 15.946], [2.927, 0.067, 24.524], [7.126, 3.097, 17.827], [0.072, 1.823, 22.511], [2.601, 8.818, 22.709], [5.794, 2.951, 16.25], [9.324, 5.318, 24.098], [6.736, 3.568, 23.002], [5.321, 1.823, 22.518], [4.324, 3.764, 15.054], [3.425, 0.36, 17.404], [2.926, 7.068, 24.523], [2.665, 0.379, 19.278], [2.6, 5.318, 22.711], [9.497, 1.576, 20.232], [7.74, 2.204, 13.374], [9.747, 4.057, 11.999], [6.588, 7.001, 20.76], [3.202, 3.87, 13.294], [4.338, 10.36, 20.281], [9.564, 2.176, 14.778], [5.616, 6.821, 13.281], [2.7, 2.628, 15.855], [2.799, 0.123, 14.525], [2.442, 0.888, 16.063], [5.472, 1.566, 20.417], [5.985, 5.438, 11.094], [6.128, 1.491, 18.603], [7.499, 5.855, 17.177], [9.725, 5.439, 20.199], [1.23, 5.446, 15.345], [6.506, 5.046, 18.488], [5.128, 9.224, 16.034], [0.284, 3.651, 16.385], [3.015, 9.078, 13.786], [3.747, 4.956, 19.31]]}, "structure_after_r2SCAN": {"cell_angstrom": [10.5, 10.5, 30.0], "elements": "O O Si Si O O O O O Si O O O Si Si Si O O Si O Si O O Si O Si O Si O O O O O O O Si Si O Si O Si Si Si O O O Si Si O Si O O O O Si O O Si O O O O O O Si O O O O O Si O Hf O O O O Hf Hf Hf O O O O O Hf O Hf O Hf O O O O Hf Hf O O Hf O O O Hf Hf Hf O O O O Hf O O Hf O O Hf Hf O O O O O O O O Hf O Hf O O O O Hf O O O Hf Hf O Hf O O Hf O Ac Ac O O O O O O O O Ge Ge O O Ge Ac O O O Ac Ge O", "tags": "0101110001010011111010110011101101100000001000010100000110111011010100112212122211112121211122221212111212221122211211221221111211121221222112121111111111111111111111", "positions_angstrom": [[4.548, 9.423, 6.515], [9.838, 3.652, 9.518], [1.286, 8.733, 9.124], [0.262, 3.41, 10.819], [7.933, 5.542, 12.778], [3.004, 1.069, 10.587], [8.358, 1.677, 8.686], [8.595, 7.397, 7.979], [8.01, 4.345, 7.791], [4.72, 6.343, 10.465], [7.079, 8.586, 6.026], [0.482, 1.826, 11.143], [4.397, 6.359, 8.902], [4.321, 5.8, 7.406], [8.461, 9.579, 11.632], [5.626, 8.309, 12.237], [9.564, 9.38, 12.947], [10.22, 6.889, 12.451], [9.26, 5.733, 11.867], [0.946, 1.65, 8.668], [9.348, 7.428, 9.441], [2.76, 8.645, 8.437], [5.819, 1.325, 9.916], [3.125, 4.14, 11.578], [8.089, 6.135, 5.8], [7.242, 4.876, 6.446], [8.171, 0.599, 11.488], [4.276, 1.905, 10.006], [9.026, 8.77, 10.318], [6.336, 0.711, 5.544], [4.969, 7.897, 10.811], [1.248, 4.682, 17.915], [6.229, 2.314, 7.583], [7.149, 8.742, 12.087], [3.064, 7.623, 14.38], [0.662, 1.818, 7.057], [0.393, 9.435, 6.45], [3.767, 2.085, 8.517], [6.037, 2.273, 5.985], [2.039, 2.406, 6.481], [8.977, 3.139, 8.254], [6.831, 1.205, 8.584], [1.425, 0.971, 10.117], [0.237, 0.528, 6.151], [6.647, 10.227, 7.962], [4.456, 2.57, 5.844], [3.451, 2.866, 7.1], [0.246, 8.243, 13.139], [1.895, 8.942, 6.008], [1.689, 6.896, 15.14], [9.952, 2.892, 6.972], [6.951, 3.549, 5.474], [3.434, 4.455, 7.382], [9.718, 8.455, 5.856], [8.378, 7.651, 6.392], [4.338, 3.276, 10.849], [1.764, 3.988, 10.682], [3.227, 8.516, 6.863], [7.193, 0.26, 14.384], [1.652, 8.749, 12.512], [4.609, 9.426, 12.781], [3.613, 6.975, 6.535], [5.716, 4.275, 13.358], [3.512, 5.709, 11.342], [6.135, 9.835, 6.465], [8.892, 6.157, 10.344], [0.512, 7.299, 9.301], [0.544, 0.742, 15.561], [0.296, 9.447, 8.063], [5.799, 5.492, 6.84], [6.308, 5.566, 12.625], [1.216, 9.869, 10.264], [1.487, -0.417, 22.34], [5.322, 8.337, 21.861], [1.307, 1.432, 18.112], [0.118, -0.413, 23.813], [1.15, 3.146, 20.227], [9.324, 1.333, 23.441], [1.486, 6.583, 22.339], [9.324, 8.331, 23.443], [7.99, 3.996, 15.689], [8.962, 6.154, 17.136], [2.36, 6.946, 16.592], [4.579, 7.299, 17.88], [5.367, 6.586, 23.819], [6.561, 10.176, 16.302], [8.179, -0.417, 23.869], [4.631, 7.218, 15.915], [2.599, 1.333, 22.057], [2.717, 6.373, 18.574], [9.912, 9.471, 18.37], [6.586, 6.72, 15.827], [0.119, 6.586, 23.814], [8.178, 3.084, 23.868], [4.071, 8.332, 23.444], [6.735, 6.583, 22.345], [8.286, 1.157, 16.56], [0.071, 4.839, 21.856], [2.29, 3.084, 18.674], [7.847, 1.333, 22.057], [9.261, 7.31, 19.469], [1.203, -0.299, 20.261], [9.201, 0.27, 14.937], [1.486, 3.083, 22.34], [0.44, 8.344, 19.792], [8.178, 6.582, 23.87], [5.367, -0.415, 23.818], [7.848, 4.834, 22.056], [2.125, 8.409, 18.685], [5.444, 4.918, 19.727], [7.849, 8.332, 22.057], [5.367, 3.085, 23.82], [4.071, 4.833, 23.446], [3.753, 1.727, 19.322], [8.856, 3.056, 18.289], [4.072, 1.332, 23.446], [5.425, 8.156, 19.609], [1.296, 6.487, 20.129], [0.072, 8.338, 21.857], [5.321, 4.838, 21.862], [4.114, 6.603, 20.104], [0.118, 3.084, 23.812], [2.926, 3.084, 23.868], [8.371, 9.141, 15.985], [0.524, 8.037, 14.739], [8.581, 8.117, 17.702], [6.211, 2.934, 20.085], [6.736, -0.418, 22.346], [6.774, 8.771, 18.065], [6.729, -0.133, 20.27], [4.23, 5.234, 15.628], [2.927, -0.417, 23.868], [7.109, 2.666, 17.191], [0.071, 1.338, 21.855], [2.6, 8.334, 22.053], [5.716, 2.46, 15.551], [9.323, 4.833, 23.442], [6.735, 3.084, 22.345], [5.32, 1.338, 21.862], [4.225, 3.576, 14.771], [3.107, -0.143, 16.814], [2.926, 6.583, 23.867], [2.644, -0.094, 18.742], [2.599, 4.834, 22.055], [9.67, 1.131, 19.474], [7.209, 2.195, 13.044], [9.974, 4.266, 11.967], [6.665, 6.515, 20.161], [3.019, 3.653, 13.092], [4.38, 9.896, 19.614], [9.282, 2.085, 14.081], [5.642, 6.959, 13.179], [2.632, 2.602, 15.809], [2.817, 0.302, 14.095], [2.274, 0.86, 15.685], [5.452, 1.102, 19.771], [6.054, 5.553, 10.997], [6.053, 1.093, 17.972], [7.468, 5.446, 16.526], [9.761, 4.981, 19.526], [1.132, 5.482, 14.69], [6.575, 4.662, 17.897], [5.174, 9.088, 15.536], [0.067, 3.595, 15.643], [3.047, 9.197, 13.499], [3.78, 4.522, 18.704]]}, "run_times": ["melt and quench of 2 cells with the learned potential PET-MAD, 64 runs (166 atoms): 2,563 to 6,130 s each on 4 vCPUs (AMD EPYC, Intel Xeon).", "r²SCAN relaxation, 128 runs (166 atoms): 280 to 3,673 s each on 16 vCPUs (AMD EPYC, Intel Xeon).", "HSE06 single point, 4 runs (166 atoms): 729 to 1,142 s each on 16 vCPUs (AMD EPYC)."]}